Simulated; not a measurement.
{"formula": "TlDySe2", "space_group": "R-3m", "property": "electric field gradients and quadrupole couplings", "method": {"name": "r²SCAN+rVV10", "program": "our DFT code", "known_error": "In our tests on 74 crystals, 83 quadrupole couplings of various elements lay typically 10% from the measured ones, and within 25% four times in five, though small ones can be far off."}, "notes": ["The gradients are for atoms at rest. Vzz is the tensor's principal value of largest size.", "Spin–orbit coupling is left out, which can move the gradients at and beside Tl. In our tests it moved some heavy elements' by next to nothing, and Bi's in Bi₂Se₃ by over half.", "We haven't compared a gradient at Tl with measurement, so the known error doesn't cover it.", "The remaining notes are on the crystal's structure and ground state.", "Dy is calculated as trivalent, with its 4f electrons held in the core, so their moment and levels are left out. Its PAW file is pslibrary's, regenerated with an added f projector that was set by agreement with VASP.", "The gap in r²SCAN+rVV10 is typically 20 to 30% too narrow, by our tests.", "The ground state's values with spin–orbit coupling are our DFT code's without it, plus the changes that VASP finds in r²SCAN, since our DFT code can't add it with our PAW files that hold 4f electrons in the core."], "values": {"sites": {"Tl": {"Vzz_1e21_V_per_m2": -6.29, "asymmetry": 0.0}, "Dy": {"Vzz_1e21_V_per_m2": null}, "Se": {"Vzz_1e21_V_per_m2": 2.61, "asymmetry": 0.0, "Vzz_axis": "along c"}}}, "structure": {"cell": {"a": 4.127, "c": 23.085}, "sites": [["Tl", "3a", 0, 0, 0], ["Dy", "3b", 0, 0, 0.5], ["Se", "6c", 0, 0, 0.2353]], "relaxed_in": "r²SCAN+rVV10", "starting_structure": "a calculated one from the Materials Project"}, "ground_state": {"method": "r²SCAN+rVV10", "program": "our DFT code", "energy_above_hull_meV_per_atom": 0, "magnetic_order_without_4f_moments": "none"}, "notes_on_the_results": {"notes": ["In 10²¹ V/m², Vzz comes out as +1.46 (asymmetry 0.00) at Dy. That isn't given as a value, since the 4f electrons are frozen as a round shell, which leaves out their own gradient.", "By Löwdin's projections, Se's p orbital along the axis of Vzz holds 1.54 electrons, and the two across it 1.58 each on average. These counts move charge from anions to cations, so they compare only between sites with like neighbours, and to about 0.03 electron. In our tests an imbalance of under 0.2 electron followed the gradient poorly."]}, "run_times": {"this_property": ["Our DFT code, r²SCAN+rVV10 single point with electric field gradients (4 atoms, 392 k-points): 12 s on 4 vCPUs (AMD EPYC).", "Our DFT code, r²SCAN+rVV10 single point (4 atoms, 392 k-points): 14 s on 4 vCPUs (Intel Xeon).", "Together these used 1.7 vCPU-minutes."]}}